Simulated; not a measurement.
{"formula": "SrCu8P4", "space_group": "I4/m", "property": "relaxed structure and formation energy", "method": {"name": "r²SCAN", "program": "dft", "known_error": "On compounds other than oxides and halides in our tests, it missed measured formation enthalpies by 0.06 eV per atom and volumes by 1.6% on average. Its competing phases and elements may have used any of our builds. Put on one zero, their energies agreed within 0.13 meV per atom in nine of ten, but about one magnetic run in fifty ended in another state."}, "notes": ["A learned potential took the relaxation's first steps, and DFT finished it. No distortion of lower symmetry was looked for, except any that an order of spins or orbitals brings, so the crystal may be unstable against one.", "The hull is built from a list of measured and predicted phases of these elements, in the same method. Most of those were relaxed by a learned potential and then loosely by DFT, which in a few left the potential's cell as it was.", "In our tests the cohesive energies of 22 transition metals missed by 0.4 eV per atom on average, and a compound carries its elements' errors in proportion.", "The states at the Fermi level are averaged over about 0.1 eV.", "A label such as Cu1 counts that element's sites, in the structure's order.", "The formation energy is relative to fcc Sr (ferromagnetic in r²SCAN, unlike the real metal; the moments lower that metal by about 8 meV per Sr atom), fcc Cu and black P (measured enthalpies usually start from red P or else from white P, which lies higher).", "Our list of phases has no other structure of this formula, so none was compared."], "values": {"formation_energy_eV_per_atom": -0.32, "energy_above_hull_meV_per_atom": 3, "cohesive_energy_eV_per_atom": 3.9, "band_gap_eV": 0.0, "states_at_fermi_level_per_eV_per_atom": 0.28, "unenhanced_sommerfeld_coefficient_mJ_per_K2_per_mol_of_atoms": 0.66, "density_g_per_cm3": 6.19, "volume_Å3_per_atom": 14.86, "magnetic_order": "none", "dimensions_of_bonding": 3, "is_polar": false, "nearest_neighbours_Å": {"Cu–P": 2.24, "Sr–P": 3.34}, "neighbours": {"Sr": "8 P at 3.34 Å [SrP₈ cube]", "Cu1": "3 P (1 at 2.32 and 2 at 2.35 Å) and 8 Cu at 2.47 to 2.72 Å", "Cu2": "4 P (1 at 2.24, 1 at 2.38 and 2 at 2.57 Å) and 5 Cu (1 at 2.47, 2 at 2.59 and 2 at 2.64 Å) [CuP₄ tetrahedron, uneven bonds, angles 95 to 115°]", "P": "7 Cu at 2.24 to 2.57 Å and 2 Sr at 3.34 Å"}, "shortest_distances_of_other_pairs_Å": {"Sr–Cu": 3.69, "Sr–Sr": 3.8}, "lowest_mixture_of_other_formulas": [{"formula": "SrCu5P3", "space_group": "Cmcm", "share_of_atoms": 0.462, "formation_energy_eV_per_atom": -0.421, "structure_is_from": "Alexandria"}, {"formula": "SrCu10P4", "space_group": "C2/m", "share_of_atoms": 0.385, "formation_energy_eV_per_atom": -0.285, "structure_is_by_analogy": true}, {"formula": "Cu2P", "space_group": "Fm-3m", "share_of_atoms": 0.154, "formation_energy_eV_per_atom": -0.123, "structure_is_from": "Alexandria"}], "energy_above_that_mixture_meV_per_atom": 3}, "structure": {"cell": {"a": 10.079, "c": 3.804}, "sites": [["Sr", "2a", 0, 0, 0], ["Cu", "8h", 0.0152, 0.3659, 0], ["Cu", "8h", 0.2282, 0.662, 0], ["P", "8h", 0.2376, 0.4265, 0]], "relaxed_in": "r²SCAN", "before_relaxation": {"source": "a calculated one, made by putting other elements into a structure from the Materials Project or the Crystallography Open Database and relaxing it with the learned potential PET-OMat", "space_group": "I4/m", "cell": {"a": 10.148, "c": 3.838}, "sites": [["Sr", "2a", 0, 0, 0], ["Cu", "8h", 0.0139, 0.3654, 0], ["Cu", "8h", 0.2326, 0.6596, 0], ["P", "8h", 0.2362, 0.4271, 0]]}}, "notes_on_the_results": {"notes": ["Through its 8 P, Sr shares faces with 2 Sr, edges with 16 Cu, and corners with 24 Cu. Through its 3 P, Cu1 shares edges with 1 Sr and 3 Cu, and corners with 4 Sr and 12 Cu (Cu–P–Cu 71 to 134°). Through its 4 P, Cu2 shares edges with 3 Sr and 5 Cu, and corners with 2 Sr and 14 Cu (Cu–P–Cu 95 to 155°).", "The relaxed crystal is itself among the listed phases, one built by analogy with a form of BaCu₈P₄.", "No lower state came from starting with parallel spins."]}, "run_times": {"relaxation_and_ground_state": ["The learned potential PET-MAD, first guess at the structure, which DFT may not use (13 atoms): 14 s on 4 vCPUs (Intel Xeon).", "r²SCAN single point, 4 runs (13 atoms): from 11 s (160 k-points, light settings) to 22 s (160 k-points, spin-polarised, light settings) on 4 vCPUs (AMD EPYC), summing to 61 s.", "r²SCAN single point (13 atoms, 648 k-points): 14 s on 16 vCPUs (AMD EPYC).", "r²SCAN relaxation (13 atoms, 192 k-points, 4 steps): 11 s on 16 vCPUs (AMD EPYC).", "r²SCAN single point with band energies (13 atoms, 320 k-points, bands at 195 k-points): 19 s on 16 vCPUs (AMD EPYC).", "Together these used 17 vCPU-minutes."]}}